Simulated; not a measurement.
{"series": "Hf0.5Zr0.5O2 with n Ge on cation sites, in a cell of 32 formula units, as a (111) film at -2% strain", "what_changes": "the number n", "about": "These values are gathered from the members' own records, and the series may have further members that aren't given here. A pair of members is compared in the methods that have both. The methods disagree on it if two put it in opposite orders, each by more than any stated margin, and it's otherwise too close to tell if one is within that margin. Signs are counted likewise. A percentage is null where the mean size is within the margin. Agreement between methods doesn't show that they're right.", "quantities": [{"quantity": "the monoclinic (P2₁/c) phase's energy over that of the polar phase in the film's named orientation, in meV per formula unit", "methods_and_checks": ["DFT, from structures that the learned potential PET-MAD proposed. Each semilocal functional has its own relaxations, and any other method is a single point on those of r²SCAN+rVV10. A film is a bulk cell, strained from its own composition's stress-free polar phase. This phase takes its lowest orientation on that plane in r²SCAN+rVV10, while the polar one that it's set against isn't turned. The other methods mostly keep that orientation, which needn't be their lowest. The nearest checks against measurements follow, for r²SCAN+rVV10. The tetragonal phase's energy over the monoclinic's at 0 K, against the heats of that change in hot HfO2 and ZrO2: 28% too high on 2 values (mark 30%); the change is 98% off. This missed our marks. Whether the dopants with which one lab found a high remanent polarisation (Y, La, Sr, Ba, Nd, Sm and Er) favour polar over monoclinic HfO2, at 6.25%, more than those with a low one (Al, Ga, In, Mg, Co and Ni): 42 of 42 pairs go the right way. This met our marks. The order within either group wasn't tested. Which way HfO2's phases move with more Y, Sr, Ba, Mg or Ce, against experiment: 5 of 6 go the right way. This met our marks. The wrong one is Mg's."], "members": [{"member": "n = 0 (Hf16Zr16O64)", "note": "Its own record lists a doubt. The cell that is listed as the monoclinic phase is strongly distorted, and lies 39% of the way to the tetragonal phase.", "r²SCAN": -7.4, "PBEsol": 0.9, "LDA": 18.6, "HSE06": -21.0}, {"member": "n = 2 (Hf15Zr15Ge2O64)", "note": "Its own record lists a doubt. The cell that is listed as the monoclinic phase is strongly distorted, and lies 37% of the way to the tetragonal phase.", "r²SCAN": -39.1, "PBEsol": -32.1, "LDA": -17.5, "HSE06": -52.7}]}, {"quantity": "the tetragonal (P4₂/nmc) phase's energy over that of the polar phase in the film's named orientation, in meV per formula unit", "methods_and_checks": ["DFT, from structures that the learned potential PET-MAD proposed. Each semilocal functional has its own relaxations, and any other method is a single point on those of r²SCAN+rVV10. A film is a bulk cell, strained from its own composition's stress-free polar phase. This phase takes its lowest orientation on that plane in r²SCAN+rVV10, while the polar one that it's set against isn't turned. The other methods mostly keep that orientation, which needn't be their lowest. The nearest checks against measurements follow, for r²SCAN+rVV10. The tetragonal phase's energy over the monoclinic's at 0 K, against the heats of that change in hot HfO2 and ZrO2: 28% too high on 2 values (mark 30%); the change is 98% off. This missed our marks. Whether the dopants with which one lab found a high remanent polarisation (Y, La, Sr, Ba, Nd, Sm and Er) favour polar over monoclinic HfO2, at 6.25%, more than those with a low one (Al, Ga, In, Mg, Co and Ni): 42 of 42 pairs go the right way. This met our marks. The order within either group wasn't tested. Which way HfO2's phases move with more Y, Sr, Ba, Mg or Ce, against experiment: 5 of 6 go the right way. This met our marks. The wrong one is Mg's."], "members": [{"member": "n = 0 (Hf16Zr16O64)", "note": "Its own record lists a doubt. The cell that is listed as tetragonal is so only on average. It has distorted with the cell's own period, and only 0% of the Hf and Zr that could have eight bonds keep them. An undistorted tetragonal phase would lie higher.", "r²SCAN+rVV10": 23.4, "r²SCAN": 16.7, "PBEsol": 14.8, "LDA": 20.4, "HSE06": 7.1}, {"member": "n = 2 (Hf15Zr15Ge2O64)", "note": "Its own record lists a doubt. The cell that is listed as tetragonal is so only on average. It has distorted with the cell's own period, and only 53% of the Hf and Zr that could have eight bonds keep them. An undistorted tetragonal phase would lie higher.", "r²SCAN+rVV10": -27.8, "r²SCAN": -24.8, "PBEsol": -25.1, "LDA": -32.6, "HSE06": -33.1}], "agreement": {"margin": 2.0, "all methods": {"on_each_member's_sign": {"agree": 2, "disagree": 0}, "on_each_pair's_order": {"agree": 1, "disagree": 0}}, "r²SCAN against r²SCAN+rVV10": {"on_each_member's_sign": {"agree": 2, "disagree": 0}, "on_each_pair's_order": {"agree": 1, "disagree": 0}, "mean_difference": -1.85, "mean_absolute_difference_as_percent_of_the_mean_size": 18.9, "mean_absolute_difference_in_changes_between_members_as_percent_of_their_mean_size": 18.9}, "PBEsol against r²SCAN+rVV10": {"on_each_member's_sign": {"agree": 2, "disagree": 0}, "on_each_pair's_order": {"agree": 1, "disagree": 0}, "mean_difference": -2.95, "mean_absolute_difference_as_percent_of_the_mean_size": 22.1, "mean_absolute_difference_in_changes_between_members_as_percent_of_their_mean_size": 22.1}, "LDA against r²SCAN+rVV10": {"on_each_member's_sign": {"agree": 2, "disagree": 0}, "on_each_pair's_order": {"agree": 1, "disagree": 0}, "mean_difference": -3.9, "mean_absolute_difference_as_percent_of_the_mean_size": 15.2, "mean_absolute_difference_in_changes_between_members_as_percent_of_their_mean_size": 3.5}, "HSE06 against r²SCAN+rVV10": {"on_each_member's_sign": {"agree": 2, "disagree": 0}, "on_each_pair's_order": {"agree": 1, "disagree": 0}, "mean_difference": -10.8, "mean_absolute_difference_as_percent_of_the_mean_size": 42.2, "mean_absolute_difference_in_changes_between_members_as_percent_of_their_mean_size": 21.5}}}, {"quantity": "the best-oriented polar phase's energy over that of the polar phase in the film's named orientation, in meV per formula unit", "methods_and_checks": ["DFT, from structures that the learned potential PET-MAD proposed. Each semilocal functional has its own relaxations, and any other method is a single point on those of r²SCAN+rVV10. A film is a bulk cell, strained from its own composition's stress-free polar phase. This phase takes its lowest orientation on that plane in r²SCAN+rVV10, while the polar one that it's set against isn't turned. The other methods mostly keep that orientation, which needn't be their lowest. The nearest checks against measurements follow, for r²SCAN+rVV10. The tetragonal phase's energy over the monoclinic's at 0 K, against the heats of that change in hot HfO2 and ZrO2: 28% too high on 2 values (mark 30%); the change is 98% off. This missed our marks. Whether the dopants with which one lab found a high remanent polarisation (Y, La, Sr, Ba, Nd, Sm and Er) favour polar over monoclinic HfO2, at 6.25%, more than those with a low one (Al, Ga, In, Mg, Co and Ni): 42 of 42 pairs go the right way. This met our marks. The order within either group wasn't tested. Which way HfO2's phases move with more Y, Sr, Ba, Mg or Ce, against experiment: 5 of 6 go the right way. This met our marks. The wrong one is Mg's."]}, {"quantity": "the polar phase's gap, in eV", "methods_and_checks": ["DFT, from structures that the learned potential PET-MAD proposed. Each semilocal functional has its own relaxations, and any other method is a single point on those of r²SCAN+rVV10. A film is a bulk cell, strained from its own composition's stress-free polar phase. The gap counts a defect's level. The nearest checks against measurements follow. The HSE06 gap, against a film of Hf0.5Zr0.5O2: 6% too high on 1 value (mark 10%). This met our marks."], "members": [{"member": "n = 0 (Hf16Zr16O64)", "r²SCAN+rVV10": 4.6, "r²SCAN": 4.58, "PBEsol": 4.03, "LDA": 4.06, "HSE06": 5.73}, {"member": "n = 2 (Hf15Zr15Ge2O64)", "r²SCAN+rVV10": 4.42, "r²SCAN": 4.45, "PBEsol": 3.74, "LDA": 3.74, "HSE06": 5.57}], "agreement": {"margin": 0.03, "all methods": {"on_each_member's_sign": {"agree": 2, "disagree": 0}, "on_each_pair's_order": {"agree": 1, "disagree": 0}}, "r²SCAN against r²SCAN+rVV10": {"on_each_member's_sign": {"agree": 2, "disagree": 0}, "on_each_pair's_order": {"agree": 1, "disagree": 0}, "mean_difference": 0.005, "mean_absolute_difference_as_percent_of_the_mean_size": 0.6, "mean_absolute_difference_in_changes_between_members_as_percent_of_their_mean_size": 27.8}, "PBEsol against r²SCAN+rVV10": {"on_each_member's_sign": {"agree": 2, "disagree": 0}, "on_each_pair's_order": {"agree": 1, "disagree": 0}, "mean_difference": -0.625, "mean_absolute_difference_as_percent_of_the_mean_size": 13.9, "mean_absolute_difference_in_changes_between_members_as_percent_of_their_mean_size": 61.1}, "LDA against r²SCAN+rVV10": {"on_each_member's_sign": {"agree": 2, "disagree": 0}, "on_each_pair's_order": {"agree": 1, "disagree": 0}, "mean_difference": -0.61, "mean_absolute_difference_as_percent_of_the_mean_size": 13.5, "mean_absolute_difference_in_changes_between_members_as_percent_of_their_mean_size": 77.8}, "HSE06 against r²SCAN+rVV10": {"on_each_member's_sign": {"agree": 2, "disagree": 0}, "on_each_pair's_order": {"agree": 1, "disagree": 0}, "mean_difference": 1.14, "mean_absolute_difference_as_percent_of_the_mean_size": 25.3, "mean_absolute_difference_in_changes_between_members_as_percent_of_their_mean_size": 11.1}}}, {"quantity": "the barrier to uniform reversal by the tetragonal structure, in meV per formula unit", "methods_and_checks": ["DFT, from structures that the learned potential PET-MAD proposed. Each semilocal functional has its own relaxations, and any other method is a single point on those of r²SCAN+rVV10. A film is a bulk cell, strained from its own composition's stress-free polar phase. A barrier is its top over the starting state, so it leaves out the larger climb from any lower structure on the way. Barriers have no measured values. The nearest checks against measurements follow, for r²SCAN+rVV10. The steepest slope of a uniform reversal's energy against its polarisation, on the route where it's least, against the coercive fields along c of (111) HfO2 films with Ce, Y or Zr: 7.7 times as large on 5 values (mark 50%). This missed our marks. Films switch by nuclei and moving walls."], "members": [{"member": "n = 0 (Hf16Zr16O64)", "r²SCAN+rVV10": 54.4, "r²SCAN": 50.6, "PBEsol": 50.7, "LDA": 51.3, "HSE06": 45.2}, {"member": "n = 2 (Hf15Zr15Ge2O64)", "note": "Its own record lists a doubt. In r²SCAN+rVV10 the band by the tetragonal structure passes through a structure 26 meV per formula unit below both polar states. The barrier that is given counts from the start, and the climb out of that structure is larger.", "r²SCAN+rVV10": 18.1, "r²SCAN": 14.4, "PBEsol": 19.4, "LDA": 22.1, "HSE06": 10.6}], "agreement": {"margin": 2.0, "all methods": {"on_each_member's_sign": {"agree": 2, "disagree": 0}, "on_each_pair's_order": {"agree": 1, "disagree": 0}}, "r²SCAN against r²SCAN+rVV10": {"on_each_member's_sign": {"agree": 2, "disagree": 0}, "on_each_pair's_order": {"agree": 1, "disagree": 0}, "mean_difference": -3.75, "mean_absolute_difference_as_percent_of_the_mean_size": 10.3, "mean_absolute_difference_in_changes_between_members_as_percent_of_their_mean_size": 0.3}, "PBEsol against r²SCAN+rVV10": {"on_each_member's_sign": {"agree": 2, "disagree": 0}, "on_each_pair's_order": {"agree": 1, "disagree": 0}, "mean_difference": -1.2, "mean_absolute_difference_as_percent_of_the_mean_size": 6.9, "mean_absolute_difference_in_changes_between_members_as_percent_of_their_mean_size": 13.8}, "LDA against r²SCAN+rVV10": {"on_each_member's_sign": {"agree": 2, "disagree": 0}, "on_each_pair's_order": {"agree": 1, "disagree": 0}, "mean_difference": 0.45, "mean_absolute_difference_as_percent_of_the_mean_size": 9.8, "mean_absolute_difference_in_changes_between_members_as_percent_of_their_mean_size": 19.6}, "HSE06 against r²SCAN+rVV10": {"on_each_member's_sign": {"agree": 2, "disagree": 0}, "on_each_pair's_order": {"agree": 1, "disagree": 0}, "mean_difference": -8.35, "mean_absolute_difference_as_percent_of_the_mean_size": 23.0, "mean_absolute_difference_in_changes_between_members_as_percent_of_their_mean_size": 4.7}}}, {"quantity": "the barrier to uniform reversal across the cation planes, in meV per formula unit", "methods_and_checks": ["DFT, from structures that the learned potential PET-MAD proposed. Each semilocal functional has its own relaxations, and any other method is a single point on those of r²SCAN+rVV10. A film is a bulk cell, strained from its own composition's stress-free polar phase. A barrier is its top over the starting state, so it leaves out the larger climb from any lower structure on the way. Barriers have no measured values. The nearest checks against measurements follow, for r²SCAN+rVV10. The steepest slope of a uniform reversal's energy against its polarisation, on the route where it's least, against the coercive fields along c of (111) HfO2 films with Ce, Y or Zr: 7.7 times as large on 5 values (mark 50%). This missed our marks. Films switch by nuclei and moving walls."], "members": [{"member": "n = 0 (Hf16Zr16O64)", "note": "Its own record lists a doubt. In LDA the band across the cation planes turns sharply at its highest image, which thus wasn't climbing when the band ended. So that barrier is only that image's height, and may be no saddle's.", "r²SCAN+rVV10": 132.1, "r²SCAN": 146.0, "PBEsol": 131.6, "LDA": 126.3, "HSE06": 163.3}, {"member": "n = 2 (Hf15Zr15Ge2O64)", "r²SCAN+rVV10": 131.1, "r²SCAN": 149.9, "PBEsol": 132.5, "LDA": 123.7, "HSE06": 166.0}], "agreement": {"margin": 2.0, "all methods": {"on_each_member's_sign": {"agree": 2, "disagree": 0}, "on_each_pair's_order": {"agree": 0, "disagree": 1}}, "r²SCAN against r²SCAN+rVV10": {"on_each_member's_sign": {"agree": 2, "disagree": 0}, "on_each_pair's_order": {"agree": 0, "disagree": 0, "too_close_to_tell": 1}, "mean_difference": 16.4, "mean_absolute_difference_as_percent_of_the_mean_size": 12.4, "mean_absolute_difference_in_changes_between_members_as_percent_of_their_mean_size": null}, "PBEsol against r²SCAN+rVV10": {"on_each_member's_sign": {"agree": 2, "disagree": 0}, "on_each_pair's_order": {"agree": 0, "disagree": 0, "too_close_to_tell": 1}, "mean_difference": 0.45, "mean_absolute_difference_as_percent_of_the_mean_size": 0.7, "mean_absolute_difference_in_changes_between_members_as_percent_of_their_mean_size": null}, "LDA against r²SCAN+rVV10": {"on_each_member's_sign": {"agree": 2, "disagree": 0}, "on_each_pair's_order": {"agree": 0, "disagree": 0, "too_close_to_tell": 1}, "mean_difference": -6.6, "mean_absolute_difference_as_percent_of_the_mean_size": 5.0, "mean_absolute_difference_in_changes_between_members_as_percent_of_their_mean_size": null}, "HSE06 against r²SCAN+rVV10": {"on_each_member's_sign": {"agree": 2, "disagree": 0}, "on_each_pair's_order": {"agree": 0, "disagree": 0, "too_close_to_tell": 1}, "mean_difference": 33.1, "mean_absolute_difference_as_percent_of_the_mean_size": 25.1, "mean_absolute_difference_in_changes_between_members_as_percent_of_their_mean_size": null}}}, {"quantity": "the barrier on the lowest free path found, in meV per formula unit", "methods_and_checks": ["DFT, from structures that the learned potential PET-MAD proposed. Each semilocal functional has its own relaxations, and any other method is a single point on those of r²SCAN+rVV10. A film is a bulk cell, strained from its own composition's stress-free polar phase. A barrier is its top over the starting state, so it leaves out the larger climb from any lower structure on the way. On a free path the rows of atoms needn't reverse in step, so its barrier depends on the cell's size. The main method is r²SCAN+rVV10. The other methods have only the saddle that is highest in the main one. Barriers have no measured values. The nearest checks against measurements follow, for r²SCAN+rVV10. The steepest slope of a uniform reversal's energy against its polarisation, on the route where it's least, against the coercive fields along c of (111) HfO2 films with Ce, Y or Zr: 7.7 times as large on 5 values (mark 50%). This missed our marks. Films switch by nuclei and moving walls."], "members": [{"member": "n = 0 (Hf16Zr16O64)", "r²SCAN+rVV10": 26.8, "r²SCAN": 27.7, "PBEsol": 25.0, "LDA": 27.0, "HSE06": 29.2}, {"member": "n = 2 (Hf15Zr15Ge2O64)", "note": "Its own record lists a doubt. In PET-MAD the free path passes through a structure 33 meV per formula unit below both polar states. The barrier that is given counts from the start, and the climb out of that structure is larger. The structure found as the free path's top lies no higher than an end of its path in HSE06 (-1.6 meV per formula unit), so it's no top there, and isn't given as a barrier.", "r²SCAN+rVV10": 1.2, "r²SCAN": 0.3, "PBEsol": 1.2, "LDA": 2.3}], "agreement": {"margin": 2.0, "all methods": {"on_each_member's_sign": {"agree": 1, "disagree": 0, "too_close_to_tell": 1}, "on_each_pair's_order": {"agree": 1, "disagree": 0}}, "r²SCAN against r²SCAN+rVV10": {"on_each_member's_sign": {"agree": 1, "disagree": 0, "too_close_to_tell": 1}, "on_each_pair's_order": {"agree": 1, "disagree": 0}, "mean_difference": 0.0, "mean_absolute_difference_as_percent_of_the_mean_size": 6.4, "mean_absolute_difference_in_changes_between_members_as_percent_of_their_mean_size": 7.0}, "PBEsol against r²SCAN+rVV10": {"on_each_member's_sign": {"agree": 1, "disagree": 0, "too_close_to_tell": 1}, "on_each_pair's_order": {"agree": 1, "disagree": 0}, "mean_difference": -0.9, "mean_absolute_difference_as_percent_of_the_mean_size": 6.4, "mean_absolute_difference_in_changes_between_members_as_percent_of_their_mean_size": 7.0}, "LDA against r²SCAN+rVV10": {"on_each_member's_sign": {"agree": 1, "disagree": 0, "too_close_to_tell": 1}, "on_each_pair's_order": {"agree": 1, "disagree": 0}, "mean_difference": 0.65, "mean_absolute_difference_as_percent_of_the_mean_size": 4.6, "mean_absolute_difference_in_changes_between_members_as_percent_of_their_mean_size": 3.5}}}, {"quantity": "the polarisation that reverses by the tetragonal structure, in μC/cm²", "methods_and_checks": ["DFT, from structures that the learned potential PET-MAD proposed. Each semilocal functional has its own relaxations, and any other method is a single point on those of r²SCAN+rVV10. A film is a bulk cell, strained from its own composition's stress-free polar phase. The nearest checks against measurements follow, for r²SCAN+rVV10. The polarisation by the tetragonal route, against spontaneous ones inferred from Y-doped HfO2 films: 12% off on 3 values (mark 20%). This met our marks. That polarisation, against √3 times the remanent one of (111) HfO2 films with Ce, Y or Zr: 2.1 times as large on 5 values (mark 20%); the changes are 46% off; 2 of 2 go the right way. This missed our marks. A remanent value counts only the part of a film that is polar and switches."], "members": [{"member": "n = 0 (Hf16Zr16O64)", "r²SCAN+rVV10": 58.0, "r²SCAN": 56.2, "PBEsol": 58.5, "LDA": 60.6}, {"member": "n = 2 (Hf15Zr15Ge2O64)", "r²SCAN+rVV10": 48.2, "r²SCAN": 44.7, "PBEsol": 49.2, "LDA": 52.6}], "agreement": {"margin": 0.3, "all methods": {"on_each_member's_sign": {"agree": 2, "disagree": 0}, "on_each_pair's_order": {"agree": 1, "disagree": 0}}, "r²SCAN against r²SCAN+rVV10": {"on_each_member's_sign": {"agree": 2, "disagree": 0}, "on_each_pair's_order": {"agree": 1, "disagree": 0}, "mean_difference": -2.65, "mean_absolute_difference_as_percent_of_the_mean_size": 5.0, "mean_absolute_difference_in_changes_between_members_as_percent_of_their_mean_size": 17.3}, "PBEsol against r²SCAN+rVV10": {"on_each_member's_sign": {"agree": 2, "disagree": 0}, "on_each_pair's_order": {"agree": 1, "disagree": 0}, "mean_difference": 0.75, "mean_absolute_difference_as_percent_of_the_mean_size": 1.4, "mean_absolute_difference_in_changes_between_members_as_percent_of_their_mean_size": 5.1}, "LDA against r²SCAN+rVV10": {"on_each_member's_sign": {"agree": 2, "disagree": 0}, "on_each_pair's_order": {"agree": 1, "disagree": 0}, "mean_difference": 3.5, "mean_absolute_difference_as_percent_of_the_mean_size": 6.6, "mean_absolute_difference_in_changes_between_members_as_percent_of_their_mean_size": 18.4}}}, {"quantity": "the polarisation that reverses across the cation planes, in μC/cm²", "methods_and_checks": ["DFT, from structures that the learned potential PET-MAD proposed. Each semilocal functional has its own relaxations, and any other method is a single point on those of r²SCAN+rVV10. A film is a bulk cell, strained from its own composition's stress-free polar phase. The nearest checks against measurements follow, for r²SCAN+rVV10. The polarisation by the tetragonal route, against spontaneous ones inferred from Y-doped HfO2 films: 12% off on 3 values (mark 20%). This met our marks. That polarisation, against √3 times the remanent one of (111) HfO2 films with Ce, Y or Zr: 2.1 times as large on 5 values (mark 20%); the changes are 46% off; 2 of 2 go the right way. This missed our marks. A remanent value counts only the part of a film that is polar and switches."], "members": [{"member": "n = 0 (Hf16Zr16O64)", "r²SCAN+rVV10": 65.3, "r²SCAN": 66.5, "PBEsol": 65.1, "LDA": 64.9}, {"member": "n = 2 (Hf15Zr15Ge2O64)", "r²SCAN+rVV10": 74.5, "r²SCAN": 76.9, "PBEsol": 73.7, "LDA": 72.7}], "agreement": {"margin": 0.3, "all methods": {"on_each_member's_sign": {"agree": 2, "disagree": 0}, "on_each_pair's_order": {"agree": 1, "disagree": 0}}, "r²SCAN against r²SCAN+rVV10": {"on_each_member's_sign": {"agree": 2, "disagree": 0}, "on_each_pair's_order": {"agree": 1, "disagree": 0}, "mean_difference": 1.8, "mean_absolute_difference_as_percent_of_the_mean_size": 2.6, "mean_absolute_difference_in_changes_between_members_as_percent_of_their_mean_size": 13.0}, "PBEsol against r²SCAN+rVV10": {"on_each_member's_sign": {"agree": 2, "disagree": 0}, "on_each_pair's_order": {"agree": 1, "disagree": 0}, "mean_difference": -0.5, "mean_absolute_difference_as_percent_of_the_mean_size": 0.7, "mean_absolute_difference_in_changes_between_members_as_percent_of_their_mean_size": 6.5}, "LDA against r²SCAN+rVV10": {"on_each_member's_sign": {"agree": 2, "disagree": 0}, "on_each_pair's_order": {"agree": 1, "disagree": 0}, "mean_difference": -1.1, "mean_absolute_difference_as_percent_of_the_mean_size": 1.6, "mean_absolute_difference_in_changes_between_members_as_percent_of_their_mean_size": 15.2}}}]}